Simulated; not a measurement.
{"formula": "K4Si23", "space_group": "Pm-3n", "property": "relaxed structure and ground state", "method": {"name": "r²SCANh", "program": "dft", "in_general": "The crystal is relaxed with density functional theory in a plane-wave PAW code, using r²SCANh, a hybrid of r²SCAN with a tenth of exact exchange, with spin. DFT starts from a learned potential's guess (PET-MAD or PET-OMat) where that lies near the starting structure, and from the starting structure too where the guess goes far. A few collinear magnetic orders are tried wherever a moment survives, and the relaxation keeps the starting symmetry unless such an order lowers it. All this is at 0 K, for perfectly ordered crystals, without zero-point energy, spin–orbit coupling, a Hubbard U or long-range dispersion forces. Here r²SCAN relaxes each crystal first and searches its magnetic orders. r²SCANh then relaxes it again on a coarser k-mesh, and its energy is corrected to the usual mesh by the change that r²SCAN shows between the two. That leaves an error of about 2 meV per atom in an insulator, and up to 20 in a metal. Where both functionals give a crystal no moments and a gap of over 0.15 eV, and r²SCAN shows that the coarser mesh displaces its structure, that is corrected in the same way."}, "notes": ["r²SCANh began from r²SCAN's result, and ran on a coarser k-mesh. Its energy is corrected to the usual mesh by the change that r²SCAN shows between the two, which in a metal leaves it uncertain by 5 to 20 meV per atom."], "structure": {"cell": {"a": 10.278}, "sites": [["K", "2a", 0, 0, 0], ["K", "6c", 0.25, 0, 0.5], ["Si", "6d", 0.25, 0.5, 0], ["Si", "16i", 0.1849, 0.1849, 0.1849], ["Si", "24k", 0, 0.1185, 0.3066]], "relaxed_in": "r²SCANh", "starting_structure": "a calculated one from the Materials Project", "before_relaxation": {"space_group": "Pm-3n", "cell": {"a": 10.285}, "sites": [["K", "2a", 0, 0, 0], ["K", "6c", 0.25, 0, 0.5], ["Si", "6d", 0.25, 0.5, 0], ["Si", "16i", 0.185, 0.185, 0.185], ["Si", "24k", 0, 0.1184, 0.3066]]}}, "values": {"volume_Å3_per_atom": 20.11, "density_g_per_cm3": 2.45, "formation_energy_eV_per_atom": -0.013, "band_gap_eV": 0.0, "magnetic_order": "none"}, "notes_on_the_results": {"notes": ["Relaxed K₄Si₂₃: space group Pm-3n, 54 atoms in the primitive cell, 20.11 Å³ per atom, 2.45 g/cm³", "Neighbours: K1 has 20 Si (8 at 3.29 and 12 at 3.38 Å). K2 has 24 Si at 3.47 to 3.96 Å. Si1 has 4 Si at 2.40 Å and 4 K at 3.63 Å. Si2 has 4 Si (1 at 2.32 and 3 at 2.38 Å) and 4 K (1 at 3.29 and 3 at 3.81 Å) [12 more Si at 3.80 to 3.86 Å]. Si3 has 4 Si (2 at 2.38, 1 at 2.40 and 1 at 2.44 Å) and 4 K (1 at 3.38, 2 at 3.47 and 1 at 3.96 Å) [10 more Si at 3.82 to 3.90 Å].", "Formation energy: −0.013 eV per atom, from bcc K (space group Im-3m) and Si (space group Fd-3m).", "Magnetism: no moments.", "r²SCAN had relaxed the crystal to 20.20 Å³ per atom.", "Band gap (r²SCANh): none, so it is a metal."]}, "run_times": {"this_calculation": ["The learned potential PET-MAD, first guess at the structure, which DFT may not use (54 atoms): 16 s on 4 vCPUs (Intel Xeon).", "r²SCAN single point, 4 runs (54 atoms): from 6 s (3×3×3 k-mesh) to 18 s (5×5×5 k-mesh) on 16 vCPUs, summing to 51 s.", "r²SCAN relaxation (54 atoms, 54 k-points, 4 steps): 15 s on 16 vCPUs (AMD EPYC).", "r²SCANh relaxation (54 atoms, 3×3×3 k-mesh, 3 steps): 4.9 min on 32 vCPUs (AMD EPYC).", "Together these used 2.9 vCPU-hours."]}}